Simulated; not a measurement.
{"formula": "YbHgPb", "space_group": "P6_3/mmc", "property": "surface energy and work function", "of": {"face": "(1 0 -1 0)", "termination": "HgPb, with 2 Yb at 1.47 Å beneath it as cut"}, "method": {"name": "r²SCAN on a slab", "program": "dft", "known_error": "In our r²SCAN tests, work functions were 0.2 eV too low on average and up to 0.7 (37 faces of 16 crystals), and five elements' mean surface energies within 21% of measurement; compounds' are untested."}, "notes": ["The surface stress is rough: in our test on one face of a metal, it went from 0.8 to 1.9 N/m with the mesh and the thickness.", "The cut breaks 10.9 Hg–Pb (2.93 Å), 10.9 Yb–Hg (3.44 Å) and 10.9 Yb–Pb (3.44 Å) bonds per nm², for the two new faces together.", "The slab is bare and stoichiometric. A learned potential (PET-OMat) chose its cut and starting positions, from which r²SCAN relaxed it, with its middle held. A reconstruction may have been missed, and no other thickness was tried.", "The values leave out spin–orbit coupling.", "The remaining notes are on the crystal's structure and ground state.", "A real form can lie above another if it is made at high pressure or temperature. DFT can also misrank two forms, as r²SCAN puts rutile above anatase, and hcp Co above bcc.", "r²SCAN binds trivalent Yb too weakly, by about 0.6 eV for each Yb atom beyond its usual error, and divalent YbCl₂ by 0.4, in our tests against measurement. It also puts Yb's filled 4f levels too high, which narrows the gap of a compound of divalent Yb or closes it."], "caution": "Some of these results are doubtful; see the notes after them.", "structure": {"cell": {"a": 5.083, "c": 7.201}, "sites": [["Yb", "2a", 0, 0, 0], ["Hg", "2c", "1/3", "2/3", 0.25], ["Pb", "2d", "1/3", "2/3", 0.75]], "relaxed_in": "r²SCAN", "starting_structure": "a calculated one from the Materials Project", "slab": {"atoms": 24, "thickness_A": 17.6, "surface_cell": {"a": 5.08, "b": 7.2, "gamma": 90.0}}}, "values": {"surface_energy_J_per_m2": 0.6, "work_function_eV": 4.21, "tensile_surface_stress_averaged_over_directions_N_per_m": 1.9, "outer_atoms_move_out_from_slab_middle_A": {"Hg": 0.18, "Pb": 0.1}}, "ground_state": {"method": "r²SCAN", "program": "dft", "energy_above_hull_meV_per_atom": 111, "magnetic_order": "none"}, "notes_on_the_results": {"notes": ["Relaxed in a learned potential, the crystal itself gains a little by distorting, which may have lowered this surface energy by up to 0.03 J/m².", "The remaining notes are on the crystal's structure and ground state.", "Another structure of this formula, one built by analogy with a form of EuHgPb, in space group P6_3mc, lies 77 meV per atom below the crystal.", "Spin–orbit coupling takes the ground state's density of states at the Fermi level from 0.74 to 1.58 per eV per atom. So large a change may come from a sharp peak, and is then unreliable."]}, "run_times": {"this_property": ["The learned potential PET-OMat, first guess at the structure, which DFT may not use (6 atoms): 8 s on 4 vCPUs (AMD EPYC).", "The learned potential PET-OMat, screening and relaxations of candidate slabs, 3 runs (at most 112 atoms): from 56 s (1 face) to 5.6 min (13 faces) on 16 vCPUs, summing to 7.7 min.", "r²SCAN relaxation in a fixed cell, 3 runs (cell with vacuum): from 38 s (30 atoms, 25 k-points, 5 steps) to 1.8 min (24 atoms, 40 k-points, 13 steps) on 16 vCPUs (AMD EPYC), summing to 3.0 min.", "r²SCAN single point, 4 runs: from 14 s (12 atoms, 693 k-points) to 96 s (30 atoms, 56 k-points, cell with vacuum) on 16 vCPUs, summing to 3.6 min.", "r²SCAN single point, 2 runs (6 atoms): 1.9 min (1,320 k-points) and 2.2 min (1,456 k-points) on 4 vCPUs (Intel Xeon).", "Together these used 4.1 vCPU-hours.", "These runs were for 3 cuts of its faces together."]}}